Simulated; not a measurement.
{"material": "amorphous Sc₀.₉La₀.₁O₁.₅ on GaN", "family": "amorphous insulators on GaN and silicon carbide", "design": {"channel": "GaN", "host": "Sc", "guest": "La", "share": 0.1, "nitrogen": 0}, "what": "one periodic stack of amorphous Sc₀.₉La₀.₁O₁.₅ and GaN(0001), with two interfaces", "formula": "Ga120La4Sc40H18N120O75", "method": "Quenched from the melt with the learned potential PET-MAD, and partly relaxed in r²SCAN with the channel's inner planes held. The barriers use this stack's line-up, HSE06 edges for the channel, and dielectric-dependent PBE0 edges for the vibrating glass. The channel is two mirrored halves, whose backs are capped with hydrogen and face each other across a gap.", "check_against_measurements": {"summary": "Barriers for holes were compared with 18 photoemission values from three groups, mostly of simple oxides on GaN. A change of insulator within one group's values was 0.63 eV off, against 1.03 eV for predicting no change, but among the metal oxides alone it was hardly better than predicting no change. Barriers for electrons failed the same check (1.6 eV off, no better than no change), and oxynitrides, the interface's own dipole and the other properties are unchecked.", "properties": {"barrier for holes": {"bar": "missed, with an error in a change of 0.63 eV, where 0.5 was allowed and predicting no change gives 1.03", "least_change_taken_as_resolved": "0.65 eV"}}, "failed": {"barrier for electrons": "an error in a change of 1.63 eV, against a bar of 0.50 and 1.60 for predicting no change"}}, "known_limit": "Against 12 measured cases on GaN and SiC, ten of this method's conduction edges were within about 0.8 eV, as often high as low. MgO's was about 3 eV too low, and that of an oxide of Al and Ti 1.5 eV too high. So a change in the barrier for electrons between insulators was no better than predicting none.", "caveats": ["By our own rule, a cell is partly crystallised if its cations' strongest Bragg peak is over half a perfect crystal's. Glassy ones have 0.15 to 0.4 of it, and some lie between.", "The hybrid's gaps of these glasses can miss those of real films by about 2 eV either way. Silica's is 9.9 eV against a measured 8.9 (Afanas'ev and Stesmans, 2000), and MgO's barriers on GaN are 2.3 eV for holes and 0.1 for electrons, against a measured 1.2 and 2.8 (Supardan and colleagues, 2019)."], "quench_ps": 13.8, "partly_crystallised": false, "strongest_bragg_peak_of_the_cations": 0.365, "barriers_ev": {"electrons": 1.611, "holes": 1.114}, "r2scan_gap_at_one_k_point_ev": 2.411, "largest_force_left_ev_angstrom": 0.052, "structure_from_learned_potential": {"lattice_angstrom": [[9.567, 5.524, 0.0], [-9.567, 5.524, 0.0], [0.0, 0.0, 46.819]], "sites_fractional": [["Ga", 0.0047, 0.5058, 0.599], ["Ga", 0.1695, 0.8397, 0.5982], ["Ga", 0.0001, 0.0045, 0.5992], ["Ga", 0.1707, 0.3426, 0.5981], ["Ga", 0.3388, 0.6765, 0.5979], ["Ga", 0.3315, 0.1677, 0.5961], ["Ga", 0.5016, 0.501, 0.6017], ["Ga", 0.6679, 0.8373, 0.6026], ["Ga", 0.5067, 0.0126, 0.5998], ["Ga", 0.6791, 0.3427, 0.5976], ["Ga", 0.8362, 0.6704, 0.5995], ["Ga", 0.8395, 0.1732, 0.6015], ["N", 0.1701, 0.6727, 0.5854], ["N", 0.3364, 0.0034, 0.5844], ["N", 0.1645, 0.1714, 0.5849], ["N", 0.3395, 0.5078, 0.5858], ["N", 0.5074, 0.8439, 0.586], ["N", 0.5047, 0.337, 0.5861], ["N", 0.6675, 0.6696, 0.5875], ["N", 0.8333, 0.0027, 0.5867], ["N", 0.6747, 0.1732, 0.5858], ["N", 0.8414, 0.5097, 0.5843], ["N", 0.0019, 0.8392, 0.5858], ["N", 0.0023, 0.3381, 0.5854], ["Ga", 0.1669, 0.667, 0.5436], ["Ga", 0.3341, 0.9998, 0.5432], ["Ga", 0.1655, 0.1669, 0.5433], ["Ga", 0.3347, 0.501, 0.5439], ["Ga", 0.502, 0.8353, 0.5443], ["Ga", 0.5012, 0.3347, 0.544], ["Ga", 0.6665, 0.6673, 0.5449], ["Ga", 0.8326, 0.0001, 0.5447], ["Ga", 0.668, 0.167, 0.5441], ["Ga", 0.8348, 0.5016, 0.5433], ["Ga", 0.0, 0.834, 0.5438], ["Ga", 0.9995, 0.3333, 0.5439], ["N", 0.0, 0.5, 0.5301], ["N", 0.1667, 0.8333, 0.5301], ["N", 0.0, 0.0, 0.5301], ["N", 0.1667, 0.3333, 0.5301], ["N", 0.3333, 0.6667, 0.5301], ["N", 0.3333, 0.1667, 0.5301], ["N", 0.5, 0.5, 0.5301], ["N", 0.6667, 0.8333, 0.5301], ["N", 0.5, 0.0, 0.5301], ["N", 0.6667, 0.3333, 0.5301], ["N", 0.8333, 0.6667, 0.5301], ["N", 0.8333, 0.1667, 0.5301], ["Ga", 0.0, 0.5, 0.4883], ["Ga", 0.1667, 0.8333, 0.4883], ["Ga", 0.0, 0.0, 0.4883], ["Ga", 0.1667, 0.3333, 0.4883], ["Ga", 0.3333, 0.6667, 0.4883], ["Ga", 0.3333, 0.1667, 0.4883], ["Ga", 0.5, 0.5, 0.4883], ["Ga", 0.6667, 0.8333, 0.4883], ["Ga", 0.5, 0.0, 0.4883], ["Ga", 0.6667, 0.3333, 0.4883], ["Ga", 0.8333, 0.6667, 0.4883], ["Ga", 0.8333, 0.1667, 0.4883], ["N", 0.1667, 0.6667, 0.4747], ["N", 0.3333, 1.0, 0.4747], ["N", 0.1667, 0.1667, 0.4747], ["N", 0.3333, 0.5, 0.4747], ["N", 0.5, 0.8333, 0.4747], ["N", 0.5, 0.3333, 0.4747], ["N", 0.6667, 0.6667, 0.4747], ["N", 0.8333, 1.0, 0.4747], ["N", 0.6667, 0.1667, 0.4747], ["N", 0.8333, 0.5, 0.4747], ["N", 0.0, 0.8333, 0.4747], ["N", 1.0, 0.3333, 0.4747], ["Ga", 0.1667, 0.6667, 0.4329], ["Ga", 0.3333, 1.0, 0.4329], ["Ga", 0.1667, 0.1667, 0.4329], ["Ga", 0.3333, 0.5, 0.4329], ["Ga", 0.5, 0.8333, 0.4329], ["Ga", 0.5, 0.3333, 0.4329], ["Ga", 0.6667, 0.6667, 0.4329], ["Ga", 0.8333, 1.0, 0.4329], ["Ga", 0.6667, 0.1667, 0.4329], ["Ga", 0.8333, 0.5, 0.4329], ["Ga", 0.0, 0.8333, 0.4329], ["Ga", 1.0, 0.3333, 0.4329], ["N", 0.0, 0.5, 0.4192], ["N", 0.1667, 0.8333, 0.4192], ["N", 0.0, 0.0, 0.4192], ["N", 0.1667, 0.3333, 0.4192], ["N", 0.3333, 0.6667, 0.4192], ["N", 0.3333, 0.1667, 0.4192], ["N", 0.5, 0.5, 0.4192], ["N", 0.6667, 0.8333, 0.4192], ["N", 0.5, 0.0, 0.4192], ["N", 0.6667, 0.3333, 0.4192], ["N", 0.8333, 0.6667, 0.4192], ["N", 0.8333, 0.1667, 0.4192], ["Ga", 0.0, 0.5, 0.3774], ["Ga", 0.1667, 0.8333, 0.3774], ["Ga", 0.0, 0.0, 0.3774], ["Ga", 0.1667, 0.3333, 0.3774], ["Ga", 0.3333, 0.6667, 0.3774], ["Ga", 0.3333, 0.1667, 0.3774], ["Ga", 0.5, 0.5, 0.3774], ["Ga", 0.6667, 0.8333, 0.3774], ["Ga", 0.5, 0.0, 0.3774], ["Ga", 0.6667, 0.3333, 0.3774], ["Ga", 0.8333, 0.6667, 0.3774], ["Ga", 0.8333, 0.1667, 0.3774], ["N", 0.1667, 0.6667, 0.3637], ["N", 0.3333, 1.0, 0.3637], ["N", 0.1667, 0.1667, 0.3637], ["N", 0.3333, 0.5, 0.3637], ["N", 0.5, 0.8333, 0.3637], ["N", 0.5, 0.3333, 0.3637], ["N", 0.6667, 0.6667, 0.3637], ["N", 0.8333, 1.0, 0.3637], ["N", 0.6667, 0.1667, 0.3637], ["N", 0.8333, 0.5, 0.3637], ["N", 0.0, 0.8333, 0.3637], ["N", 1.0, 0.3333, 0.3637], ["H", 0.3333, 1.0, 0.3419], ["H", 0.1667, 0.1667, 0.3419], ["H", 0.3333, 0.5, 0.3419], ["H", 0.5, 0.8333, 0.3419], ["H", 0.6667, 0.6667, 0.3419], ["H", 0.6667, 0.1667, 0.3419], ["H", 0.8333, 0.5, 0.3419], ["H", 0.0, 0.8333, 0.3419], ["H", 1.0, 0.3333, 0.3419], ["Ga", 0.9988, 0.4997, 0.0085], ["Ga", 0.1665, 0.8336, 0.9997], ["Ga", 0.9994, 0.0008, 0.0001], ["Ga", 0.1626, 0.3318, 0.0003], ["Ga", 0.3331, 0.6647, 0.9979], ["Ga", 0.3307, 0.1663, 0.0005], ["Ga", 0.5007, 0.5033, 0.9988], ["Ga", 0.666, 0.8337, 0.9962], ["Ga", 0.4981, 0.0009, 0.9994], ["Ga", 0.6644, 0.3318, 0.0007], ["Ga", 0.8336, 0.6688, 0.0014], ["Ga", 0.8276, 0.1645, 0.9994], ["N", 0.167, 0.6674, 0.0138], ["N", 0.331, 0.9992, 0.0139], ["N", 0.1642, 0.1658, 0.0144], ["N", 0.3324, 0.4998, 0.0134], ["N", 0.4994, 0.8331, 0.0119], ["N", 0.4992, 0.3355, 0.0133], ["N", 0.6659, 0.6685, 0.013], ["N", 0.8302, 0.9989, 0.013], ["N", 0.6639, 0.166, 0.0144], ["N", 0.8315, 0.5003, 0.0149], ["N", 0.0012, 0.8338, 0.0142], ["N", 0.9951, 0.3305, 0.0141], ["Ga", 0.1695, 0.6693, 0.0561], ["Ga", 0.3335, 0.0003, 0.0553], ["Ga", 0.1664, 0.1661, 0.0556], ["Ga", 0.3337, 0.5003, 0.0549], ["Ga", 0.5009, 0.8336, 0.0542], ["Ga", 0.4995, 0.3339, 0.0551], ["Ga", 0.6658, 0.6673, 0.0549], ["Ga", 0.8323, 0.999, 0.0547], ["Ga", 0.6662, 0.1661, 0.0555], ["Ga", 0.8312, 0.5, 0.0568], ["Ga", 0.0007, 0.834, 0.0555], ["Ga", 0.9993, 0.3305, 0.0564], ["N", 0.0, 0.5, 0.0691], ["N", 0.1667, 0.8333, 0.0691], ["N", 0.0, 0.0, 0.0691], ["N", 0.1667, 0.3333, 0.0691], ["N", 0.3333, 0.6667, 0.0691], ["N", 0.3333, 0.1667, 0.0691], ["N", 0.5, 0.5, 0.0691], ["N", 0.6667, 0.8333, 0.0691], ["N", 0.5, 0.0, 0.0691], ["N", 0.6667, 0.3333, 0.0691], ["N", 0.8333, 0.6667, 0.0691], ["N", 0.8333, 0.1667, 0.0691], ["Ga", 0.0, 0.5, 0.1109], ["Ga", 0.1667, 0.8333, 0.1109], ["Ga", 0.0, 0.0, 0.1109], ["Ga", 0.1667, 0.3333, 0.1109], ["Ga", 0.3333, 0.6667, 0.1109], ["Ga", 0.3333, 0.1667, 0.1109], ["Ga", 0.5, 0.5, 0.1109], ["Ga", 0.6667, 0.8333, 0.1109], ["Ga", 0.5, 0.0, 0.1109], ["Ga", 0.6667, 0.3333, 0.1109], ["Ga", 0.8333, 0.6667, 0.1109], ["Ga", 0.8333, 0.1667, 0.1109], ["N", 0.1667, 0.6667, 0.1246], ["N", 0.3333, 1.0, 0.1246], ["N", 0.1667, 0.1667, 0.1246], ["N", 0.3333, 0.5, 0.1246], ["N", 0.5, 0.8333, 0.1246], ["N", 0.5, 0.3333, 0.1246], ["N", 0.6667, 0.6667, 0.1246], ["N", 0.8333, 1.0, 0.1246], ["N", 0.6667, 0.1667, 0.1246], ["N", 0.8333, 0.5, 0.1246], ["N", 0.0, 0.8333, 0.1246], ["N", 1.0, 0.3333, 0.1246], ["Ga", 0.1667, 0.6667, 0.1664], ["Ga", 0.3333, 1.0, 0.1664], ["Ga", 0.1667, 0.1667, 0.1664], ["Ga", 0.3333, 0.5, 0.1664], ["Ga", 0.5, 0.8333, 0.1664], ["Ga", 0.5, 0.3333, 0.1664], ["Ga", 0.6667, 0.6667, 0.1664], ["Ga", 0.8333, 1.0, 0.1664], ["Ga", 0.6667, 0.1667, 0.1664], ["Ga", 0.8333, 0.5, 0.1664], ["Ga", 0.0, 0.8333, 0.1664], ["Ga", 1.0, 0.3333, 0.1664], ["N", 0.0, 0.5, 0.1801], ["N", 0.1667, 0.8333, 0.1801], ["N", 0.0, 0.0, 0.1801], ["N", 0.1667, 0.3333, 0.1801], ["N", 0.3333, 0.6667, 0.1801], ["N", 0.3333, 0.1667, 0.1801], ["N", 0.5, 0.5, 0.1801], ["N", 0.6667, 0.8333, 0.1801], ["N", 0.5, 0.0, 0.1801], ["N", 0.6667, 0.3333, 0.1801], ["N", 0.8333, 0.6667, 0.1801], ["N", 0.8333, 0.1667, 0.1801], ["Ga", 0.0, 0.5, 0.2219], ["Ga", 0.1667, 0.8333, 0.2219], ["Ga", 0.0, 0.0, 0.2219], ["Ga", 0.1667, 0.3333, 0.2219], ["Ga", 0.3333, 0.6667, 0.2219], ["Ga", 0.3333, 0.1667, 0.2219], ["Ga", 0.5, 0.5, 0.2219], ["Ga", 0.6667, 0.8333, 0.2219], ["Ga", 0.5, 0.0, 0.2219], ["Ga", 0.6667, 0.3333, 0.2219], ["Ga", 0.8333, 0.6667, 0.2219], ["Ga", 0.8333, 0.1667, 0.2219], ["N", 0.1667, 0.6667, 0.2356], ["N", 0.3333, 1.0, 0.2356], ["N", 0.1667, 0.1667, 0.2356], ["N", 0.3333, 0.5, 0.2356], ["N", 0.5, 0.8333, 0.2356], ["N", 0.5, 0.3333, 0.2356], ["N", 0.6667, 0.6667, 0.2356], ["N", 0.8333, 1.0, 0.2356], ["N", 0.6667, 0.1667, 0.2356], ["N", 0.8333, 0.5, 0.2356], ["N", 0.0, 0.8333, 0.2356], ["N", 1.0, 0.3333, 0.2356], ["H", 0.3333, 1.0, 0.2573], ["H", 0.1667, 0.1667, 0.2573], ["H", 0.3333, 0.5, 0.2573], ["H", 0.5, 0.8333, 0.2573], ["H", 0.6667, 0.6667, 0.2573], ["H", 0.6667, 0.1667, 0.2573], ["H", 0.8333, 0.5, 0.2573], ["H", 0.0, 0.8333, 0.2573], ["H", 1.0, 0.3333, 0.2573], ["Sc", 0.7628, 0.32, 0.8268], ["O", 0.5957, 0.1774, 0.8546], ["Sc", 0.0733, 0.0773, 0.7139], ["Sc", 0.1578, 0.6525, 0.7113], ["O", 0.5976, 0.2725, 0.8006], ["O", 0.8885, 0.3754, 0.6935], ["Sc", 0.8176, 0.0077, 0.6637], ["Sc", 0.1397, 0.8301, 0.883], ["Sc", 0.5367, 0.9981, 0.7178], ["O", 0.1075, 0.3023, 0.7978], ["O", 0.0035, 0.6584, 0.9136], ["O", 0.4034, 0.9774, 0.8032], ["O", 0.3564, 0.7105, 0.6372], ["O", 0.6706, 0.8424, 0.6425], ["Sc", 0.3948, 0.1855, 0.7285], ["O", 0.9841, 0.9779, 0.9613], ["Sc", 0.4293, 0.1525, 0.8261], ["O", 0.1694, 0.8335, 0.9597], ["O", 0.2087, 0.5306, 0.6872], ["O", 0.4938, 0.507, 0.9586], ["O", 0.1755, 0.8539, 0.6383], ["O", 0.0072, 0.4996, 0.6383], ["O", 0.1782, 0.3518, 0.638], ["O", 0.6624, 0.034, 0.9074], ["O", 0.8782, 0.5033, 0.8023], ["O", 0.9673, 0.8178, 0.8599], ["Sc", 0.2475, 0.9418, 0.773], ["O", 0.098, 0.6674, 0.8557], ["Sc", 0.3301, 0.0163, 0.9378], ["O", 0.7534, 0.2282, 0.7449], ["O", 0.9999, 0.0029, 0.6408], ["Sc", 0.2641, 0.1593, 0.8822], ["O", 0.3123, 0.8571, 0.9077], ["Sc", 0.7684, 0.6797, 0.8777], ["O", 0.6998, 0.9715, 0.7009], ["Sc", 0.6599, 0.1718, 0.9372], ["Sc", 0.2073, 0.6755, 0.9297], ["O", 0.3079, 0.1647, 0.6349], ["Sc", 0.9317, 0.6522, 0.8318], ["O", 0.2159, 0.6349, 0.7983], ["Sc", 0.2778, 0.7919, 0.8273], ["O", 0.0677, 0.4812, 0.7421], ["O", 0.4786, 0.1572, 0.9082], ["La", 0.4432, 0.6251, 0.6687], ["O", 0.4923, 0.0314, 0.9609], ["La", 0.658, 0.524, 0.7809], ["O", 0.1926, 0.0731, 0.7472], ["O", 0.4316, 0.048, 0.7493], ["O", 0.6055, 0.9444, 0.7552], ["La", 0.5102, 0.2778, 0.6599], ["O", 0.308, 0.6543, 0.9598], ["O", 0.8641, 0.6753, 0.639], ["Sc", 0.5, 0.5242, 0.8468], ["La", 0.8473, 0.0212, 0.9282], ["Sc", 0.8032, 0.5008, 0.9358], ["O", 0.2678, 0.1801, 0.6931], ["Sc", 0.7148, 0.3664, 0.7228], ["O", 0.5447, 0.362, 0.7433], ["Sc", 0.1675, 0.1864, 0.6559], ["O", 0.5772, 0.65, 0.8837], ["O", 0.4275, 0.8437, 0.8535], ["O", 0.1567, 0.7651, 0.7478], ["O", 0.9636, 0.0224, 0.8074], ["O", 0.2454, 0.1073, 0.8026], ["Sc", 0.2703, 0.4927, 0.8057], ["Sc", 0.3471, 0.8689, 0.6554], ["Sc", 0.0399, 0.5952, 0.7721], ["O", 0.4508, 0.3175, 0.8576], ["O", 0.4587, 0.5117, 0.8025], ["Sc", 0.9574, 0.1862, 0.827], ["O", 0.845, 0.5513, 0.746], ["Sc", 0.6179, 0.3276, 0.8837], ["O", 0.7944, 0.3482, 0.9095], ["O", 0.6735, 0.513, 0.9091], ["O", 0.7133, 0.6212, 0.8337], ["Sc", 0.757, 0.9243, 0.7386], ["O", 0.9755, 0.3329, 0.8567], ["O", 0.3667, 0.8345, 0.6971], ["O", 0.1075, 0.1574, 0.8584], ["O", 0.1491, 0.3165, 0.9621], ["O", 0.7096, 0.3695, 0.6364], ["O", 0.014, 0.689, 0.6893], ["Sc", 0.8602, 0.5113, 0.6626], ["O", 0.8248, 0.8028, 0.9137], ["Sc", 0.6103, 0.0986, 0.7796], ["O", 0.5446, 0.1818, 0.7018], ["Sc", 0.9677, 0.4821, 0.8831], ["O", 0.3241, 0.172, 0.961], ["Sc", 0.9404, 0.2886, 0.7272], ["O", 0.9591, 0.1086, 0.7447], ["O", 0.1547, 0.9872, 0.9108], ["Sc", 0.039, 0.3738, 0.664], ["Sc", 0.0868, 0.9785, 0.8314], ["O", 0.3008, 0.4938, 0.8473], ["O", 0.8464, 0.6619, 0.9624], ["O", 0.141, 0.5049, 0.9031], ["O", 0.719, 0.5086, 0.6926], ["Sc", 0.8456, 0.6822, 0.7168], ["Sc", 0.5004, 0.9898, 0.8815], ["O", 0.7353, 0.7361, 0.7433], ["Sc", 0.0093, 0.8315, 0.6598], ["O", 0.8644, 0.1761, 0.6406], ["Sc", 0.9949, 0.83, 0.9397], ["O", 0.0905, 0.8113, 0.806], ["O", 0.8055, 0.1526, 0.9604], ["O", 0.6672, 0.8231, 0.9566], ["O", 0.7818, 0.1666, 0.8087], ["O", 0.6915, 0.3437, 0.9622], ["O", 0.937, 0.8935, 0.6967], ["O", 0.4888, 0.4863, 0.6414], ["O", 0.4947, 0.0397, 0.6389], ["O", 0.273, 0.3184, 0.9035], ["Sc", 0.6167, 0.661, 0.9294], ["O", 0.8051, 0.4741, 0.8597], ["Sc", 0.1681, 0.3775, 0.8764], ["Sc", 0.104, 0.1389, 0.7789], ["Sc", 0.3124, 0.3356, 0.9447], ["O", 0.0208, 0.1962, 0.6884], ["O", 0.2654, 0.0012, 0.8558]]}, "structure_after_r2scan": {"lattice_angstrom": [[9.567, 5.524, 0.0], [-9.567, 5.524, 0.0], [0.0, 0.0, 46.819]], "sites_fractional": [["Ga", 0.004, 0.5025, 0.599], ["Ga", 0.1691, 0.8375, 0.5983], ["Ga", 0.9993, 0.001, 0.5993], ["Ga", 0.1699, 0.3392, 0.5982], ["Ga", 0.3379, 0.6742, 0.5979], ["Ga", 0.3314, 0.1656, 0.5963], ["Ga", 0.5012, 0.4987, 0.6018], ["Ga", 0.6673, 0.8349, 0.6022], ["Ga", 0.5055, 0.0095, 0.5998], ["Ga", 0.6777, 0.3397, 0.5975], ["Ga", 0.8354, 0.6671, 0.5996], ["Ga", 0.8385, 0.1699, 0.6014], ["N", 0.169, 0.6703, 0.5854], ["N", 0.3356, 0.0011, 0.5844], ["N", 0.164, 0.1685, 0.585], ["N", 0.3386, 0.5055, 0.586], ["N", 0.5063, 0.8415, 0.5859], ["N", 0.504, 0.3348, 0.586], ["N", 0.6673, 0.6672, 0.5874], ["N", 0.8333, 0.0004, 0.5866], ["N", 0.6739, 0.1705, 0.5858], ["N", 0.8407, 0.5066, 0.5844], ["N", 0.0013, 0.8363, 0.5858], ["N", 0.0018, 0.3352, 0.5854], ["Ga", 0.1666, 0.6668, 0.5438], ["Ga", 0.334, 0.9996, 0.5433], ["Ga", 0.1653, 0.1666, 0.5435], ["Ga", 0.3345, 0.5008, 0.5441], ["Ga", 0.5019, 0.8352, 0.5443], ["Ga", 0.501, 0.3345, 0.544], ["Ga", 0.6665, 0.667, 0.545], ["Ga", 0.8327, 0.9999, 0.5447], ["Ga", 0.6679, 0.1666, 0.5441], ["Ga", 0.8348, 0.5014, 0.5434], ["Ga", 1.0, 0.8337, 0.544], ["Ga", 0.9995, 0.333, 0.544], ["N", 0.0, 0.5, 0.5301], ["N", 0.1667, 0.8333, 0.5301], ["N", 0.0, 0.0, 0.5301], ["N", 0.1667, 0.3333, 0.5301], ["N", 0.3333, 0.6667, 0.5301], ["N", 0.3333, 0.1667, 0.5301], ["N", 0.5, 0.5, 0.5301], ["N", 0.6667, 0.8333, 0.5301], ["N", 0.5, 0.0, 0.5301], ["N", 0.6667, 0.3333, 0.5301], ["N", 0.8333, 0.6667, 0.5301], ["N", 0.8333, 0.1667, 0.5301], ["Ga", 0.0, 0.5, 0.4883], ["Ga", 0.1667, 0.8333, 0.4883], ["Ga", 0.0, 0.0, 0.4883], ["Ga", 0.1667, 0.3333, 0.4883], ["Ga", 0.3333, 0.6667, 0.4883], ["Ga", 0.3333, 0.1667, 0.4883], ["Ga", 0.5, 0.5, 0.4883], ["Ga", 0.6667, 0.8333, 0.4883], ["Ga", 0.5, 0.0, 0.4883], ["Ga", 0.6667, 0.3333, 0.4883], ["Ga", 0.8333, 0.6667, 0.4883], ["Ga", 0.8333, 0.1667, 0.4883], ["N", 0.1667, 0.6667, 0.4747], ["N", 0.3333, 1.0, 0.4747], ["N", 0.1667, 0.1667, 0.4747], ["N", 0.3333, 0.5, 0.4747], ["N", 0.5, 0.8333, 0.4747], ["N", 0.5, 0.3333, 0.4747], ["N", 0.6667, 0.6667, 0.4747], ["N", 0.8333, 1.0, 0.4747], ["N", 0.6667, 0.1667, 0.4747], ["N", 0.8333, 0.5, 0.4747], ["N", 0.0, 0.8333, 0.4747], ["N", 1.0, 0.3333, 0.4747], ["Ga", 0.1667, 0.6667, 0.4329], ["Ga", 0.3333, 1.0, 0.4329], ["Ga", 0.1667, 0.1667, 0.4329], ["Ga", 0.3333, 0.5, 0.4329], ["Ga", 0.5, 0.8333, 0.4329], ["Ga", 0.5, 0.3333, 0.4329], ["Ga", 0.6667, 0.6667, 0.4329], ["Ga", 0.8333, 1.0, 0.4329], ["Ga", 0.6667, 0.1667, 0.4329], ["Ga", 0.8333, 0.5, 0.4329], ["Ga", 0.0, 0.8333, 0.4329], ["Ga", 1.0, 0.3333, 0.4329], ["N", 0.0, 0.5, 0.4192], ["N", 0.1667, 0.8333, 0.4192], ["N", 0.0, 0.0, 0.4192], ["N", 0.1667, 0.3333, 0.4192], ["N", 0.3333, 0.6667, 0.4192], ["N", 0.3333, 0.1667, 0.4192], ["N", 0.5, 0.5, 0.4192], ["N", 0.6667, 0.8333, 0.4192], ["N", 0.5, 0.0, 0.4192], ["N", 0.6667, 0.3333, 0.4192], ["N", 0.8333, 0.6667, 0.4192], ["N", 0.8333, 0.1667, 0.4192], ["Ga", 0.0, 0.5, 0.3774], ["Ga", 0.1667, 0.8333, 0.3774], ["Ga", 0.0, 0.0, 0.3774], ["Ga", 0.1667, 0.3333, 0.3774], ["Ga", 0.3333, 0.6667, 0.3774], ["Ga", 0.3333, 0.1667, 0.3774], ["Ga", 0.5, 0.5, 0.3774], ["Ga", 0.6667, 0.8333, 0.3774], ["Ga", 0.5, 0.0, 0.3774], ["Ga", 0.6667, 0.3333, 0.3774], ["Ga", 0.8333, 0.6667, 0.3774], ["Ga", 0.8333, 0.1667, 0.3774], ["N", 0.1667, 0.6667, 0.3637], ["N", 0.3333, 1.0, 0.3637], ["N", 0.1667, 0.1667, 0.3637], ["N", 0.3333, 0.5, 0.3637], ["N", 0.5, 0.8333, 0.3637], ["N", 0.5, 0.3333, 0.3637], ["N", 0.6667, 0.6667, 0.3637], ["N", 0.8333, 1.0, 0.3637], ["N", 0.6667, 0.1667, 0.3637], ["N", 0.8333, 0.5, 0.3637], ["N", 0.0, 0.8333, 0.3637], ["N", 1.0, 0.3333, 0.3637], ["H", 0.3333, 1.0, 0.3419], ["H", 0.1667, 0.1667, 0.3419], ["H", 0.3333, 0.5, 0.3419], ["H", 0.5, 0.8333, 0.3419], ["H", 0.6667, 0.6667, 0.3419], ["H", 0.6667, 0.1667, 0.3419], ["H", 0.8333, 0.5, 0.3419], ["H", 0.0, 0.8333, 0.3419], ["H", 1.0, 0.3333, 0.3419], ["Ga", 0.9987, 0.498, 0.0082], ["Ga", 0.1652, 0.8313, 0.0], ["Ga", 0.9985, 0.9983, 0.9997], ["Ga", 0.1625, 0.3296, 1.0], ["Ga", 0.3312, 0.6619, 0.9983], ["Ga", 0.3297, 0.1629, 0.0002], ["Ga", 0.4985, 0.4994, 0.9989], ["Ga", 0.6646, 0.8302, 0.9964], ["Ga", 0.4972, 0.9984, 0.9997], ["Ga", 0.6638, 0.3291, 0.0003], ["Ga", 0.8304, 0.6654, 0.0002], ["Ga", 0.8266, 0.1614, 0.9993], ["N", 0.1664, 0.6658, 0.0142], ["N", 0.3304, 0.997, 0.014], ["N", 0.1636, 0.1631, 0.0143], ["N", 0.3315, 0.4971, 0.0135], ["N", 0.4986, 0.8306, 0.012], ["N", 0.4985, 0.3323, 0.0131], ["N", 0.6642, 0.6651, 0.0129], ["N", 0.8296, 0.9962, 0.0128], ["N", 0.6634, 0.1638, 0.0143], ["N", 0.8309, 0.4988, 0.0143], ["N", 0.9981, 0.83, 0.0137], ["N", 0.9947, 0.3284, 0.0138], ["Ga", 0.1693, 0.6691, 0.0562], ["Ga", 0.3335, 0.0002, 0.0553], ["Ga", 0.1663, 0.1657, 0.0554], ["Ga", 0.3336, 0.4999, 0.0549], ["Ga", 0.5007, 0.8332, 0.0542], ["Ga", 0.4994, 0.3335, 0.0549], ["Ga", 0.6657, 0.667, 0.0548], ["Ga", 0.8323, 0.9986, 0.0546], ["Ga", 0.6661, 0.166, 0.0554], ["Ga", 0.831, 0.5001, 0.0564], ["Ga", 1.0, 0.8334, 0.0552], ["Ga", 0.9993, 0.3302, 0.0561], ["N", 0.0, 0.5, 0.0691], ["N", 0.1667, 0.8333, 0.0691], ["N", 0.0, 0.0, 0.0691], ["N", 0.1667, 0.3333, 0.0691], ["N", 0.3333, 0.6667, 0.0691], ["N", 0.3333, 0.1667, 0.0691], ["N", 0.5, 0.5, 0.0691], ["N", 0.6667, 0.8333, 0.0691], ["N", 0.5, 0.0, 0.0691], ["N", 0.6667, 0.3333, 0.0691], ["N", 0.8333, 0.6667, 0.0691], ["N", 0.8333, 0.1667, 0.0691], ["Ga", 0.0, 0.5, 0.1109], ["Ga", 0.1667, 0.8333, 0.1109], ["Ga", 0.0, 0.0, 0.1109], ["Ga", 0.1667, 0.3333, 0.1109], ["Ga", 0.3333, 0.6667, 0.1109], ["Ga", 0.3333, 0.1667, 0.1109], ["Ga", 0.5, 0.5, 0.1109], ["Ga", 0.6667, 0.8333, 0.1109], ["Ga", 0.5, 0.0, 0.1109], ["Ga", 0.6667, 0.3333, 0.1109], ["Ga", 0.8333, 0.6667, 0.1109], ["Ga", 0.8333, 0.1667, 0.1109], ["N", 0.1667, 0.6667, 0.1246], ["N", 0.3333, 1.0, 0.1246], ["N", 0.1667, 0.1667, 0.1246], ["N", 0.3333, 0.5, 0.1246], ["N", 0.5, 0.8333, 0.1246], ["N", 0.5, 0.3333, 0.1246], ["N", 0.6667, 0.6667, 0.1246], ["N", 0.8333, 1.0, 0.1246], ["N", 0.6667, 0.1667, 0.1246], ["N", 0.8333, 0.5, 0.1246], ["N", 0.0, 0.8333, 0.1246], ["N", 1.0, 0.3333, 0.1246], ["Ga", 0.1667, 0.6667, 0.1664], ["Ga", 0.3333, 1.0, 0.1664], ["Ga", 0.1667, 0.1667, 0.1664], ["Ga", 0.3333, 0.5, 0.1664], ["Ga", 0.5, 0.8333, 0.1664], ["Ga", 0.5, 0.3333, 0.1664], ["Ga", 0.6667, 0.6667, 0.1664], ["Ga", 0.8333, 1.0, 0.1664], ["Ga", 0.6667, 0.1667, 0.1664], ["Ga", 0.8333, 0.5, 0.1664], ["Ga", 0.0, 0.8333, 0.1664], ["Ga", 1.0, 0.3333, 0.1664], ["N", 0.0, 0.5, 0.1801], ["N", 0.1667, 0.8333, 0.1801], ["N", 0.0, 0.0, 0.1801], ["N", 0.1667, 0.3333, 0.1801], ["N", 0.3333, 0.6667, 0.1801], ["N", 0.3333, 0.1667, 0.1801], ["N", 0.5, 0.5, 0.1801], ["N", 0.6667, 0.8333, 0.1801], ["N", 0.5, 0.0, 0.1801], ["N", 0.6667, 0.3333, 0.1801], ["N", 0.8333, 0.6667, 0.1801], ["N", 0.8333, 0.1667, 0.1801], ["Ga", 0.0, 0.5, 0.2219], ["Ga", 0.1667, 0.8333, 0.2219], ["Ga", 0.0, 0.0, 0.2219], ["Ga", 0.1667, 0.3333, 0.2219], ["Ga", 0.3333, 0.6667, 0.2219], ["Ga", 0.3333, 0.1667, 0.2219], ["Ga", 0.5, 0.5, 0.2219], ["Ga", 0.6667, 0.8333, 0.2219], ["Ga", 0.5, 0.0, 0.2219], ["Ga", 0.6667, 0.3333, 0.2219], ["Ga", 0.8333, 0.6667, 0.2219], ["Ga", 0.8333, 0.1667, 0.2219], ["N", 0.1667, 0.6667, 0.2356], ["N", 0.3333, 1.0, 0.2356], ["N", 0.1667, 0.1667, 0.2356], ["N", 0.3333, 0.5, 0.2356], ["N", 0.5, 0.8333, 0.2356], ["N", 0.5, 0.3333, 0.2356], ["N", 0.6667, 0.6667, 0.2356], ["N", 0.8333, 1.0, 0.2356], ["N", 0.6667, 0.1667, 0.2356], ["N", 0.8333, 0.5, 0.2356], ["N", 0.0, 0.8333, 0.2356], ["N", 1.0, 0.3333, 0.2356], ["H", 0.3333, 1.0, 0.2573], ["H", 0.1667, 0.1667, 0.2573], ["H", 0.3333, 0.5, 0.2573], ["H", 0.5, 0.8333, 0.2573], ["H", 0.6667, 0.6667, 0.2573], ["H", 0.6667, 0.1667, 0.2573], ["H", 0.8333, 0.5, 0.2573], ["H", 0.0, 0.8333, 0.2573], ["H", 1.0, 0.3333, 0.2573], ["Sc", 0.7606, 0.3009, 0.826], ["O", 0.5939, 0.1603, 0.8542], ["Sc", 0.072, 0.0629, 0.714], ["Sc", 0.1555, 0.6381, 0.7113], ["O", 0.5952, 0.2527, 0.8], ["O", 0.8861, 0.3619, 0.6932], ["Sc", 0.817, 0.9995, 0.6638], ["Sc", 0.1377, 0.8116, 0.8833], ["Sc", 0.5389, 0.9847, 0.718], ["O", 0.1067, 0.2824, 0.7978], ["O", 0.0081, 0.6415, 0.9145], ["O", 0.4033, 0.9592, 0.803], ["O", 0.3529, 0.7072, 0.637], ["O", 0.6705, 0.8389, 0.6418], ["Sc", 0.3928, 0.1677, 0.7286], ["O", 0.9843, 0.9721, 0.961], ["Sc", 0.4286, 0.1355, 0.8259], ["O", 0.165, 0.8287, 0.9604], ["O", 0.205, 0.5165, 0.6869], ["O", 0.4931, 0.4971, 0.9588], ["O", 0.1744, 0.8494, 0.6384], ["O", 0.0057, 0.4905, 0.6381], ["O", 0.1736, 0.3407, 0.6379], ["O", 0.6564, 0.0235, 0.9077], ["O", 0.8756, 0.4865, 0.8019], ["O", 0.9678, 0.8003, 0.8599], ["Sc", 0.2458, 0.9236, 0.7731], ["O", 0.0949, 0.6475, 0.8561], ["Sc", 0.3266, 0.0017, 0.9383], ["O", 0.7465, 0.2049, 0.7434], ["O", 0.9985, 0.9949, 0.6407], ["Sc", 0.2715, 0.143, 0.8827], ["O", 0.3107, 0.8424, 0.9079], ["Sc", 0.7662, 0.6705, 0.8775], ["O", 0.7014, 0.958, 0.7012], ["Sc", 0.657, 0.1627, 0.9374], ["Sc", 0.208, 0.6548, 0.928], ["O", 0.3086, 0.1617, 0.6349], ["Sc", 0.9294, 0.6335, 0.8319], ["O", 0.2127, 0.6141, 0.7984], ["Sc", 0.2743, 0.7728, 0.8274], ["O", 0.0652, 0.4622, 0.7418], ["O", 0.4725, 0.1439, 0.9074], ["La", 0.4361, 0.6168, 0.6688], ["O", 0.4902, 0.0221, 0.9611], ["La", 0.6562, 0.5074, 0.7807], ["O", 0.1897, 0.053, 0.7469], ["O", 0.4305, 0.0306, 0.7493], ["O", 0.6025, 0.9236, 0.7551], ["La", 0.5091, 0.2689, 0.6605], ["O", 0.2987, 0.6418, 0.9606], ["O", 0.8625, 0.6673, 0.6389], ["Sc", 0.4982, 0.5068, 0.8472], ["La", 0.8413, 0.0111, 0.9283], ["Sc", 0.811, 0.4917, 0.9352], ["O", 0.2657, 0.1669, 0.6933], ["Sc", 0.7131, 0.3499, 0.7227], ["O", 0.542, 0.3459, 0.7429], ["Sc", 0.1659, 0.1776, 0.6563], ["O", 0.5747, 0.6323, 0.8843], ["O", 0.4237, 0.8264, 0.8537], ["O", 0.1518, 0.7467, 0.7478], ["O", 0.9622, 0.0018, 0.8073], ["O", 0.2443, 0.0874, 0.8024], ["Sc", 0.2693, 0.473, 0.8056], ["Sc", 0.3455, 0.8642, 0.6559], ["Sc", 0.0387, 0.5752, 0.7721], ["O", 0.4524, 0.3015, 0.8574], ["O", 0.4589, 0.4944, 0.8026], ["Sc", 0.9535, 0.1651, 0.8263], ["O", 0.844, 0.5321, 0.7457], ["Sc", 0.6208, 0.314, 0.883], ["O", 0.7929, 0.3335, 0.9092], ["O", 0.6837, 0.5045, 0.9082], ["O", 0.7122, 0.603, 0.8346], ["Sc", 0.7569, 0.9081, 0.7389], ["O", 0.9732, 0.3093, 0.8565], ["O", 0.367, 0.8194, 0.6969], ["O", 0.1115, 0.1389, 0.8579], ["O", 0.1511, 0.3116, 0.9618], ["O", 0.7064, 0.3626, 0.6362], ["O", 0.0133, 0.6775, 0.689], ["Sc", 0.8589, 0.5022, 0.6624], ["O", 0.8283, 0.7974, 0.913], ["Sc", 0.6038, 0.0762, 0.7796], ["O", 0.5398, 0.1645, 0.7015], ["Sc", 0.9671, 0.4607, 0.8823], ["O", 0.3231, 0.1625, 0.9607], ["Sc", 0.9365, 0.2694, 0.7267], ["O", 0.9578, 0.0927, 0.7446], ["O", 0.1539, 0.9701, 0.9105], ["Sc", 0.0319, 0.36, 0.6636], ["Sc", 0.0885, 0.9631, 0.832], ["O", 0.2985, 0.4729, 0.8471], ["O", 0.8304, 0.653, 0.9606], ["O", 0.1396, 0.4822, 0.9024], ["O", 0.7188, 0.4945, 0.6928], ["Sc", 0.8473, 0.6667, 0.7173], ["Sc", 0.4943, 0.9746, 0.8814], ["O", 0.7386, 0.721, 0.744], ["Sc", 0.0068, 0.8218, 0.6601], ["O", 0.8622, 0.1685, 0.6405], ["Sc", 0.9957, 0.8251, 0.9396], ["O", 0.0925, 0.7932, 0.8065], ["O", 0.8029, 0.1449, 0.9605], ["O", 0.6672, 0.8135, 0.957], ["O", 0.7796, 0.1469, 0.808], ["O", 0.694, 0.3373, 0.9619], ["O", 0.9351, 0.8801, 0.6969], ["O", 0.4877, 0.4828, 0.6413], ["O", 0.4921, 0.0339, 0.6387], ["O", 0.2715, 0.2984, 0.9034], ["Sc", 0.6303, 0.65, 0.9314], ["O", 0.8057, 0.4513, 0.8586], ["Sc", 0.1655, 0.3523, 0.8758], ["Sc", 0.102, 0.119, 0.7789], ["Sc", 0.3123, 0.3262, 0.9445], ["O", 0.0178, 0.1833, 0.6883], ["O", 0.2672, 0.982, 0.8559]]}, "definitions": "The barrier for holes is the channel's valence edge less the insulator's, and that for electrons is the insulator's conduction edge less the channel's. By our own rule, the glass's valence edge passes over one filled level for every 20 anions, which in oxides usually puts it 0.2 to 0.7 eV under the highest, and with nitrogen can put it further. Its conduction edge passes over up to as many empty levels that are spread over fewer than ten atoms.", "run_times": ["r²SCAN and HSE06 on the channel's crystal (4 atoms): 11 s on 16 vCPUs (Intel Xeon).", "melt, quench and vibrations of the glass with PET-MAD, 6 runs (105 atoms): 1,519 to 2,033 s each on 4 vCPUs (AMD EPYC).", "r²SCAN relaxation of the glass in the DFT code, 6 runs (105 atoms): 124 to 227 s each on 16 vCPUs (AMD EPYC).", "levels of the glass in the DFT code, once with HSE06 and twice with dielectric-dependent PBE0, 6 runs (105 atoms): 222 to 394 s each on 16 vCPUs (AMD EPYC).", "melt and quench of the insulator on the channel with PET-MAD, 10 runs (287 atoms): 1,074 to 1,671 s each on 16 vCPUs (AMD EPYC, Intel Xeon).", "r²SCAN relaxation of the stack in the DFT code, 10 runs (377 atoms): 368 to 923 s each on 16 vCPUs (Intel Xeon)."]}